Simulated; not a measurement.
{"formula": "CsKB8O12F2", "space_group": "P321", "property": "effective masses", "method": {"name": "r²SCAN without spin–orbit coupling or phonons, as the bare bands' conductivity masses, averaged over each edge's carriers at 300 K", "program": "The DFT code and BoltzTraP2 26.3.1", "known_error": "We have no test on bands as narrow as its holes', whose masses depend strongly on the functional, and whose real carriers often hop as small polarons, while in our tests the electrons' masses of 12 semiconductors were 8% off HSE06's."}, "notes": ["A carrier's mass is the harmonic mean over directions.", "The distance to the next band is the least at one k-point, among the states within 0.1 eV of the edge.", "The remaining notes are on the crystal's structure and ground state.", "The gap in r²SCAN is typically 20 to 30% too narrow, by our tests."], "structure": {"cell": {"a": 6.619, "c": 7.608}, "sites": [["Cs", "1a", 0, 0, 0], ["K", "1b", 0, 0, 0.5], ["B", "2d", "1/3", "2/3", 0.237], ["B", "6g", 0.0976, 0.5964, 0.7024], ["O", "6g", 0.1255, 0.67, 0.2956], ["O", "6g", 0.168, 0.4325, 0.7001], ["F", "2d", "1/3", "2/3", 0.0488]], "relaxed_in": "r²SCAN", "starting_structure": "a calculated one from the Open Quantum Materials Database"}, "values": {"electron_mass_mₑ": 0.55, "electron_masses_by_direction_mₑ": {"in the ab plane": 0.6, "along c": 0.48}, "electron_density_of_states_mass_mₑ": 0.55, "effective_density_of_conduction_states_at_300_K_per_cm3": 1e+19, "conduction_bottom_at": "Γ", "distance_to_the_next_conduction_band_eV": 1.08, "hole_mass_mₑ": 11, "hole_masses_by_direction_mₑ": {"in the ab plane": 7.8, "along c": 36}, "hole_density_of_states_mass_mₑ": 22, "effective_density_of_valence_states_at_300_K_per_cm3": 2.5e+21, "valence_top_at": "L", "distance_to_the_next_valence_band_eV": 0.0}, "ground_state": {"method": "r²SCAN", "program": "dft", "energy_above_hull_meV_per_atom": 0, "magnetic_order": "none"}, "run_times": {"this_property": ["r²SCAN single point with band energies, 5 runs (24 atoms, 36 k-points): from 11 s (bands at 31 k-points) to 72 s (bands at 184 k-points) on 16 vCPUs (Intel Xeon), summing to 3.5 min.", "r²SCAN single point with band energies (24 atoms, 36 k-points, bands at 1 k-point): 12 s on 4 vCPUs (Intel Xeon).", "BoltzTraP2, band interpolation and Boltzmann transport (24 atoms, 7 bands, 226 irreducible k-points): 5 s on 4 vCPUs (Intel Xeon).", "Together these used 58 vCPU-minutes."]}}